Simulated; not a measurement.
{"formula": "Na6PbBr8", "space_group": "Fm-3m", "property": "electric field gradients and quadrupole couplings", "method": {"name": "r²SCAN+rVV10", "program": "dft", "known_error": "In our tests on 74 crystals, 83 quadrupole couplings of various elements lay typically 10% from the measured ones, and within 25% four times in five, though small ones can be far off."}, "notes": ["The gradients are for atoms at rest. Vzz is the tensor's principal value of largest size. A coupling is the size of eQVzz/h, for the isotope's tabulated quadrupole moment Q (Stone, IAEA, INDC(NDS)-0833, 2021). A site's number counts its element's sites in the structure's order.", "Spin–orbit coupling is left out, which can move the gradients at and beside Pb. In our tests it moved some heavy elements' by next to nothing, and Bi's in Bi₂Se₃ by over half.", "The remaining notes are on the crystal's structure and ground state.", "Without spin–orbit coupling, the gap in r²SCAN+rVV10 of a halide of Tl or Pb is typically about 10% too narrow.", "With spin–orbit coupling a gap in r²SCAN+rVV10 is usually too narrow, so it needn't be nearer the real one than the gap without."], "structure": {"cell": {"a": 11.863}, "sites": [["Na", "24d", 0, 0.25, 0.25], ["Pb", "4a", 0, 0, 0], ["Br", "8c", 0.25, 0.25, 0.25], ["Br", "24e", 0.2538, 0, 0]], "relaxed_in": "r²SCAN+rVV10", "starting_structure": "a calculated one from the Alexandria database"}, "values": {"sites": {"Na": {"Vzz_1e21_V_per_m2": 0.082, "asymmetry": 0.78, "isotope": "23Na", "quadrupole_coupling_size_MHz": 0.206, "highest_NQR_line_MHz": 0.113}, "Pb": {"Vzz_1e21_V_per_m2": 0.0}, "Br1": {"Vzz_1e21_V_per_m2": 0.0}, "Br2": {"Vzz_1e21_V_per_m2": 4.31, "asymmetry": 0.0, "Vzz_axis": "along ⟨100⟩ (towards a neighbouring Pb)", "isotope": "79Br", "quadrupole_coupling_size_MHz": 32.2, "highest_NQR_line_MHz": 16.1}}}, "ground_state": {"method": "r²SCAN+rVV10", "program": "dft", "energy_above_hull_meV_per_atom": 13, "magnetic_order": "none"}, "notes_on_the_results": {"notes": ["By Löwdin's projections, Br2's p orbital along the axis of Vzz holds 1.80 electrons, and the two across it 1.91 each on average. These counts move charge from anions to cations, so they compare only between sites with like neighbours, and to about 0.03 electron. In our tests an imbalance of under 0.2 electron followed the gradient poorly."]}, "run_times": {"this_property": ["r²SCAN+rVV10 single point with electric field gradients (15 atoms, 5×5×5 k-mesh): 9 s on 4 vCPUs (AMD EPYC).", "r²SCAN+rVV10 single point (15 atoms, 5×5×5 k-mesh): 11 s on 4 vCPUs (AMD EPYC).", "Together these used 80 vCPU-seconds."]}}